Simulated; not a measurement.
{"formula": "C12H24Ba2Cl2N4NiO18", "space_group": "P-1", "property": "refractive index and optical absorption", "method": {"name": "r²SCAN+U+rVV10 by independent particles, moved to HSE06's gap, without excitons, local fields, phonons or spin–orbit coupling", "program": "dft", "known_error": "We have no test on magnets, and in our tests on 54 other crystals with direct gaps over 1.2 eV, it missed the refractive index measured below the gap by 3% on average."}, "notes": ["In a magnet one shift for all transitions is crude, and those within an ion's own shell, which colour many such crystals, are missing. Local fields would lower the index and the absorption most for light polarised perpendicular to its layers. In our tests on four layered semiconductors, that index less the one within the layers was 0.2 to 0.6 too high, so a large birefringence may be half the real one, and a small one many times too small or of the wrong sign.", "The onsets share the error of HSE06's gap. In our tests on 44 magnetic insulators of 3d metals, HSE06 missed the measured gap, mostly an edge of absorption, by 0.7 eV on average, and was usually too wide.", "Coordinates of k are in the reciprocal axes of the conventional cell.", "The remaining notes are on the crystal's structure and ground state.", "In our tests on oxides of divalent Mn or Ni, the gap in r²SCAN with a U was mostly too narrow, by up to 1.8 eV.", "r²SCAN+U+rVV10 can choose the wrong magnetic order, or give one to a crystal that really has none."], "caution": "Some of these results are doubtful; see the notes after them.", "values": {"refractive_index_at_long_wavelengths": 1.65, "electronic_permittivity": 2.72, "refractive_index_at_589_nm": 1.68, "refractive_index_at_589_nm_by_polarisation": {"at 31° from b": 1.55, "at 43° from a": 1.71, "at 17° from c": 1.77}, "birefringence_at_long_wavelengths": 0.199, "birefringence_at_589_nm": 0.221, "abbe_number": 32, "onset_of_direct_absorption_at_1_per_μm_eV": 4.28, "onset_above_band_gap_eV": 0.45, "onset_of_direct_absorption_at_10_per_μm_eV": 4.6, "direct_absorption_at_589_nm_per_μm": 0, "efficiency_of_an_ideal_solar_cell_0.5_μm_thick_by_direct_absorption_percent": 0.0}, "structure": {"cell": {"a": 6.456, "b": 7.447, "c": 14.065, "alpha": 97.26, "beta": 96.48, "gamma": 93.82}, "sites": [["Ba", "2i", 0.2679, 0.1574, 0.5947], ["Ni", "1a", 0, 0, 0], ["C", "2i", -0.0029, 0.0194, 0.2022], ["C", "2i", 0.2097, 0.1026, 0.1893], ["C", "2i", 0.3354, 0.1725, 0.3714], ["C", "2i", 0.3565, 0.1817, 0.2661], ["C", "2i", 0.4275, 0.1902, 0.0819], ["C", "2i", 0.4329, 0.7229, 0.8413], ["O", "2i", 0.0461, 0.9833, 0.7145], ["O", "2i", 0.1104, 0.7415, 0.9961], ["O", "2i", 0.1215, 0.8035, 0.5129], ["O", "2i", 0.1241, 0.0377, 0.8754], ["O", "2i", 0.1484, 0.5203, 0.6331], ["O", "2i", 0.2857, 0.3119, 0.4209], ["O", "2i", 0.3538, 0.6404, 0.3827], ["O", "2i", 0.3817, 0.0296, 0.4033], ["O", "2i", 0.4356, 0.2225, 0.7885], ["N", "2i", 0.2492, 0.1065, 0.0983], ["N", "2i", 0.4682, 0.7284, 0.7503], ["H", "2i", 0.0359, 0.6526, 0.9439], ["H", "2i", 0.0959, 0.7075, 0.5525], ["H", "2i", 0.0441, 0.521, 0.6777], ["H", "2i", 0.0947, 0.6886, 0.0558], ["H", "2i", 0.212, 0.7523, 0.466], ["H", "2i", 0.2696, 0.5964, 0.6705], ["H", "2i", 0.2849, 0.6438, 0.3178], ["H", "2i", 0.2912, 0.6464, 0.8527], ["H", "2i", 0.3301, 0.5116, 0.3938], ["H", "2i", 0.3434, 0.1756, 0.8316], ["H", "2i", 0.4573, 0.1899, 0.0076], ["H", "2i", 0.4472, 0.7034, 0.1741], ["Cl", "2i", 0.0981, 0.5468, 0.175]], "relaxed_in": "r²SCAN+U+rVV10 (U = 2.4 eV on Ni)", "starting_structure": "a measured one from the Crystallography Open Database"}, "ground_state": {"method": "r²SCAN+U+rVV10", "program": "dft", "energy_above_hull_meV_per_atom": 126, "magnetic_order": "ferromagnetic", "kind_of_order_is_decided_in_this_method": false}, "notes_on_the_results": {"notes": ["Every transition is moved up by 1.21 eV, which makes the least direct gap 3.83 eV, as in HSE06. That is also its band gap.", "The transition across r²SCAN+U+rVV10's least direct gap, at the zone-boundary point k = (0, 0.5, −0.5), is forbidden or nearly so: its Kane energy 2|p|²/m is under 0.01 eV. The first transition at that point whose mean Kane energy is 1 eV or more lies 1.61 eV higher.", "Direct absorption that is under 1 per μm, but can still matter in a thick piece, begins at the least direct gap of 3.83 eV.", "Some polarisation reaches 1 per μm at 3.86 eV, but from 3.91 to 4.25 eV none does, and only at 4.68 eV do they all. The first polarisation lies at 43° from a and the last at 38° from b, 70° apart. In between, the strongest absorption falls back to 0.00 per μm, at 4.14 eV.", "Up to 11 eV, the mean ε₂, smoothed by 0.1 eV, has peaks of 0.73 at 4.6 eV, 1.9 at 5.4 eV, 1.1 at 6.7 eV and 2.3 at 8.0 eV.", "A weaker band lies below the main absorption, and the onset at 1 per μm may be either's.", "The remaining notes are on the crystal's structure and ground state.", "Its volume ends 5% smaller than in the measured structure from which it began. The calculation leaves out thermal and zero-point expansion.", "The magnetic order is undecided, since the lowest states are too close to rank with confidence."]}, "run_times": {"this_property": ["HSE06 single point with band energies (63 atoms, 12 k-points, bands at 6 k-points, spin-polarised): 80 s on 32 vCPUs (Intel Xeon).", "r²SCAN+U+rVV10 single point with independent-particle optics (63 atoms, 96 k-points, 299 bands, k·p interpolation between the k-points, spin-polarised): 16 min on 16 vCPUs (Intel Xeon).", "r²SCAN+U+rVV10 single point with independent-particle optics (63 atoms, 96 k-points, 1 k-point for the optics, 105 empty bands, spin-polarised): 8.4 min on 16 vCPUs (Intel Xeon).", "Together these used 7.1 vCPU-hours."]}}